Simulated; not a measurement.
{"formula": "C11H10BrNO2", "space_group": "P2_1", "property": "effective masses", "method": {"name": "r²SCAN+rVV10 without spin–orbit coupling or phonons, as the bare bands' conductivity masses, averaged over each edge's carriers at 300 K", "program": "The DFT code and BoltzTraP2 26.3.1"}, "notes": ["A carrier's mass is the harmonic mean over directions.", "The distance to the next band is the least at one k-point, among the states within 0.1 eV of the edge.", "Values are capped at 50 mₑ. A heavier mass is only rough, and the interpolation's noise can make it far too light.", "Coordinates of k are in the reciprocal axes of the conventional cell.", "The remaining notes are on the crystal's structure and ground state.", "In a crystal of molecules, the gap in r²SCAN+rVV10 was typically 35 to 45% narrower than by G₀W₀ in our tests."], "caution": "The crystal's structure or ground state is in some doubt; see the notes after the results.", "structure": {"cell": {"a": 4.479, "b": 7.444, "c": 14.768, "beta": 89.85}, "sites": [["C", "2a", 0.0447, 0, 0.1969], ["C", "2a", 0.0721, 0.2719, 0.1138], ["C", "2a", 0.1076, 0.8585, 0.2644], ["C", "2a", 0.0847, 0.05, 0.7049], ["C", "2a", 0.1445, 0.7074, 0.9455], ["C", "2a", 0.139, 0.9074, 0.551], ["C", "2a", 0.1713, 0.1675, 0.1862], ["C", "2a", 0.1763, 0.4365, 0.861], ["C", "2a", 0.2028, 0.0697, 0.6086], ["C", "2a", 0.2745, 0.5385, 0.9332], ["C", "2a", 0.2652, 0.2545, 0.8297], ["H", "2a", 0.0967, 0.3714, 0.449], ["H", "2a", 0.1459, 0.5011, 0.2963], ["H", "2a", 0.0892, 0.1829, 0.5762], ["H", "2a", 0.1664, 0.4045, 0.1037], ["H", "2a", 0.2146, 0.7884, 1.0024], ["H", "2a", 0.2208, 0.9224, 0.4821], ["H", "2a", 0.2177, 0.9546, 0.7437], ["H", "2a", 0.3425, 0.2148, 0.2322], ["H", "2a", 0.4403, 0.1022, 0.609], ["H", "2a", 0.4463, 0.492, 0.979], ["O", "2a", 0.2932, 0.8563, 0.3242], ["O", "2a", 0.4525, 0.1537, 0.8609], ["N", "2a", 0.0873, 0.2176, 0.7546], ["Br", "2a", 0.3427, 0.6897, 0.5975]], "relaxed_in": "r²SCAN+rVV10", "starting_structure": "a measured one from the Crystallography Open Database"}, "values": {"electron_mass_mₑ": 5.2, "electron_masses_by_direction_mₑ": {"along a": 2.4, "along b": 7.1, "along c": "over 50"}, "electron_density_of_states_mass_mₑ": 6.7, "effective_density_of_conduction_states_at_300_K_per_cm3": 4.4e+20, "conduction_bottom_at": "near k = (0, 0.37, 0.5)", "distance_to_the_next_conduction_band_eV": 0.0, "hole_mass_mₑ": 6.8, "hole_masses_by_direction_mₑ": {"along a": 3.3, "along b": 8.5, "along c": 45}, "hole_density_of_states_mass_mₑ": 7.3, "effective_density_of_valence_states_at_300_K_per_cm3": 5e+20, "valence_top_at": "zone-boundary point k = (0.5, 0, 0.5)", "distance_to_the_next_valence_band_eV": 0.0}, "ground_state": {"method": "r²SCAN+rVV10", "program": "dft", "energy_above_hull_meV_per_atom": 220, "magnetic_order": "none"}, "notes_on_the_results": {"notes": ["Electrons, whose edge lies at a point near k = (0, 0.37, 0.5): 2.35 mₑ along a, 7.11 along b and 150 along c, with a harmonic mean of 5.24. Their density-of-states mass, with all bands and valleys, is 6.74 mₑ. At the edge's own wavevector, the next band lies 0.05 eV higher. Among the states within 0.1 eV of the edge, that vertical distance falls to zero.", "The remaining notes are on the crystal's structure and ground state.", "Its volume ends 8% smaller and its cell's a ends 7% shorter than in the measured structure from which it began. The calculation leaves out thermal and zero-point expansion."], "on_the_method": {"known_error": "We have no test on crystals of molecules or on bands as narrow as its electrons' and holes', whose masses depend strongly on the functional, and whose real carriers often hop as small polarons."}}, "run_times": {"this_property": ["r²SCAN+rVV10 single point with band energies, 5 runs (50 atoms, 24 k-points): from 22 s (bands at 38 k-points) to 56 s (bands at 320 k-points) on 16 vCPUs, summing to 3.4 min.", "BoltzTraP2, band interpolation and Boltzmann transport (50 atoms, 10 bands, 489 irreducible k-points): 5 s on 4 vCPUs (AMD EPYC).", "Together these used 55 vCPU-minutes."]}}